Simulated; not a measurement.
{"formula": "Ca2HfTaAs4", "space_group": "P2/m", "property": "Bader charges", "method": {"name": "r²SCAN, with Bader's analysis of the density", "program": "our DFT code", "known_error": "In our tests on over 100 crystals, our DFT code's and VASP's mean charges of an element differed by 0.01 e in the median, and by about 0.3 e at most, in perchlorates, where our DFT code's match a calculation with all the electrons."}, "notes": ["Sites are numbered by element in the order of the structure's list, and are given only where an element's atoms differ by 0.05 e or more.", "A Bader charge is not an oxidation state: in a salt it's usually smaller, and in an alloy it also counts how the atoms share the space.", "Our own script averages the atoms' charges, and gives any maximum of the density on a bond between two like atoms of a non-metal or metalloid to those atoms.", "Electrons between the atoms, as in an electride, count as an atom's unless the density has a maximum there.", "The values leave out spin–orbit coupling."], "structure": {"cell": {"a": 6.695, "b": 3.857, "c": 7.127, "beta": 108.11}, "sites": [["Ca", "1a", 0, 0, 0], ["Ca", "1e", 0.5, 0.5, 0], ["Hf", "1f", 0, 0.5, 0.5], ["Ta", "1g", 0.5, 0, 0.5], ["As", "2m", 0.2466, 0, 0.7233], ["As", "2n", 0.2652, 0.5, 0.2792]], "relaxed_in": "r²SCAN", "starting_structure": "a calculated one from the Alexandria database"}, "values": {"mean_charges_e": {"Ca": 1.39, "Hf": 1.84, "Ta": 1.56, "As": -1.55}, "charges_of_unlike_sites_e": {"As1": -1.58, "As2": -1.51}, "mean_basin_volumes_Å3": {"Ca": 13.5, "Hf": 14.2, "Ta": 15.4, "As": 29.6}}, "ground_state": {"method": "r²SCAN", "program": "our DFT code", "energy_above_hull_meV_per_atom": 43, "magnetic_order": "none"}, "run_times": {"this_property": ["Our DFT code, r²SCAN single point with Bader charges (8 atoms, 490 k-points): 15 s on 16 vCPUs (AMD EPYC)."]}}